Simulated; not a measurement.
{"formula": "RbBBr3", "space_group": "Pnnm", "property": "relaxed structure and formation energy", "method": {"name": "r²SCAN+rVV10", "program": "dft"}, "notes": ["The hull is built from a list of measured and predicted phases of these elements, in the same method. Most of those were relaxed by a learned potential and then loosely by DFT, which in a few left the potential's cell as it was.", "A label such as Br1 counts that element's sites, in the structure's order.", "The gap of a halide in r²SCAN+rVV10 is typically 25 to 35% too narrow, by our tests."], "structure": {"cell": {"a": 7.623, "b": 10.371, "c": 7.153}, "sites": [["Rb", "4g", 0.0153, 0.248, 0], ["B", "4g", 0.4081, 0.5461, 0], ["Br", "4g", 0.4683, 0.7398, 0], ["Br", "8h", 0.2449, 0.0101, 0.268]], "relaxed_in": "r²SCAN+rVV10", "before_relaxation": {"source": "a calculated one from the Alexandria database", "space_group": "P2_1/c", "cell": {"a": 7.415, "b": 7.942, "c": 13.115, "beta": 123.03}, "sites": [["Rb", "4e", 0.2288, 0.0569, 0.2513], ["B", "4e", 0.0631, 0.5879, 0.0429], ["Br", "4e", 0.1569, 0.2336, 0.9742], ["Br", "4e", 0.2519, 0.7058, 0.9919], ["Br", "4e", 0.2614, 0.5335, 0.227]]}}, "values": {"formation_energy_eV_per_atom": -1.147, "energy_above_hull_meV_per_atom": 6, "cohesive_energy_eV_per_atom": 3.46, "band_gap_eV": 4.47, "gap_is_direct": false, "least_direct_gap_eV": 4.63, "density_g_per_cm3": 3.95, "volume_Å3_per_atom": 28.28, "magnetic_order": "none", "dimensions_of_bonding": 3, "is_polar": false, "nearest_neighbours_Å": {"B–B": 1.7, "B–Br": 2.06, "Rb–Br": 3.58}, "neighbours": {"Rb": "12 Br at 3.58 to 3.94 Å and 1 B at 3.87 Å [3 more B at 4.19 to 4.30 Å]", "B": "1 B at 1.70 Å and 3 Br at 2.06 Å", "Br1": "1 B at 2.06 Å and 4 Rb (2 at 3.58, 1 at 3.69 and 1 at 3.94 Å)", "Br2": "1 B at 2.06 Å and 4 Rb at 3.58 to 3.84 Å"}, "lowest_mixture_of_other_formulas": [{"formula": "RbBBr4", "space_group": "Pnma", "share_of_atoms": 0.646, "formation_energy_eV_per_atom": -1.079, "structure_is_by_analogy": true}, {"formula": "Rb2B12Br12", "space_group": "R-3", "share_of_atoms": 0.2, "formation_energy_eV_per_atom": -0.754, "structure_is_by_analogy": true}, {"formula": "RbBr", "space_group": "Pm-3m", "share_of_atoms": 0.154, "formation_energy_eV_per_atom": -1.985, "structure_is_from": "the Materials Project"}], "energy_above_that_mixture_meV_per_atom": 6}, "notes_on_the_results": {"notes": ["DFT reaches this structure both by itself and after a learned potential has taken the relaxation's first steps. No distortion of lower symmetry was looked for, except any that an order of spins or orbitals brings, so the crystal may be unstable against one.", "The crystal's relaxation began in space group P2_1/c with 20 atoms in the primitive cell, and ended within 0.03 Å of the higher symmetry of space group Pnnm.", "The formation energy is relative to bcc Rb, α-rhombohedral B and solid Br₂.", "The RbBr in the mixture lies 3 meV per atom below its usual form, which is in space group Fm-3m (COD 9009737).", "No other structure of this formula was found to lie lower.", "No moments survive from a start with parallel spins.", "The band gap is indirect, from the zone-boundary point k = (0.5, 0.5, 0.5) to the zone-boundary point k = (0.5, 0.5, 0). The least direct gap lies at the zone-boundary point k = (0.5, 0.5, 0). Here k is in the reciprocal axes of the conventional cell."], "on_the_method": {"known_error": "On compounds with a large volume per atom in our tests, it missed measured formation enthalpies by 0.06 eV per atom and volumes by 1.7% on average. Its competing phases and elements may have used any of our builds. Put on one zero, their energies agreed within 0.13 meV per atom in nine of ten, but about one magnetic run in fifty ended in another state."}}, "run_times": {"relaxation_and_ground_state": ["The learned potential PET-MAD, first guess at the structure, which DFT may not use (20 atoms): 21 s on 4 vCPUs (AMD EPYC).", "r²SCAN+rVV10 single point, 2 runs (20 atoms, spin-polarised): 13 s (24 k-points) and 21 s (18 k-points) on 16 vCPUs (Intel Xeon).", "r²SCAN+rVV10 relaxation, 5 runs (20 atoms): from 6 s (24 k-points, 3 steps) to 24 s (12 k-points, 6 steps) on 16 vCPUs, summing to 56 s.", "r²SCAN+rVV10 single point with band energies, 2 runs (20 atoms, 24 k-points): 6 s (bands at 20 k-points) and 9 s (bands at 55 k-points) on 16 vCPUs (AMD EPYC).", "Together these used 29 vCPU-minutes."]}}